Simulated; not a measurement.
{"formula": "LaPdAgSn2", "space_group": "I-4m2", "property": "Bader charges", "method": {"name": "r²SCAN, with Bader's analysis of the density", "program": "our DFT code", "known_error": "In our tests on over 100 crystals, our DFT code's and VASP's mean charges of an element differed by 0.01 e in the median, and by about 0.3 e at most, in perchlorates, where our DFT code's match a calculation with all the electrons."}, "notes": ["A Bader charge is not an oxidation state: in a salt it's usually smaller, and in an alloy it also counts how the atoms share the space.", "Our own script averages the atoms' charges, and gives any maximum of the density on a bond between two like atoms of a non-metal or metalloid to those atoms.", "Electrons between the atoms, as in an electride, count as an atom's unless the density has a maximum there.", "The values leave out spin–orbit coupling."], "values": {"mean_charges_e": {"La": 1.56, "Pd": -0.76, "Ag": -0.42, "Sn": -0.19}, "mean_basin_volumes_Å3": {"La": 24.7, "Pd": 22.8, "Ag": 21.4, "Sn": 25.1}}, "structure": {"cell": {"a": 4.607, "c": 11.219}, "sites": [["La", "2a", 0, 0, 0], ["Pd", "2c", 0, 0.5, 0.25], ["Ag", "2d", 0, 0.5, 0.75], ["Sn", "4e", 0, 0, 0.3751]], "relaxed_in": "r²SCAN", "starting_structure": "a guess, made by putting other elements into a structure that a learned potential had relaxed, and scaling its cell"}, "ground_state": {"method": "r²SCAN", "program": "our DFT code", "energy_above_hull_meV_per_atom": 56, "magnetic_order": "none"}, "notes_on_the_results": {"notes": ["The remaining notes are on the crystal's structure and ground state.", "The crystal lies 56 meV per atom above another structure of this formula, one from OQMD in space group P4/nmm."]}, "run_times": {"this_property": ["Our DFT code, r²SCAN single point with Bader charges (5 atoms, 864 k-points): 23 s on 4 vCPUs (AMD EPYC)."]}}